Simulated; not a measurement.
{"formula": "Sr2LaSe3", "space_group": "P-3m1", "property": "optical response and colour of a metal", "method": {"name": "r²SCAN+rVV10", "program": "dft", "known_error": "In our tests on 21 metals, its reflectance near 633 nm missed the measured one by 4 percentage points in the median, but by 19 to 28 in copper, TiN and AuAl₂, and in an earlier test by 38 in VN."}, "notes": ["The spectrum is that of independent particles, without local fields or spin–orbit coupling. The free electrons' damping isn't calculated, but taken as 0.1 eV. The transitions between bands are smeared by 0.1 eV, and their lifetimes, which would smooth peaks and dips, are left out.", "A reflectance is a flat surface's at normal incidence, and the colour is that of its mirror reflection in daylight. They and ε are means over polarisations. The film is free-standing and has that mean ε, and the sunlight is AM1.5G. The sphere is far smaller than the wavelength, and a value for a range is a mean over photon energy. The dip is the lowest clear local minimum from 390 to 750 nm, and its place is only rough.", "r²SCAN+rVV10 misplaces the f levels of La, so the transitions from or to them are unreliable.", "The lowest plasmon is taken as the first energy at which ε₁ rises through zero with an ε₂ under 2, or under 5 if that zero is sharp. The strongest peak of energy loss can lie far higher."], "structure": {"cell": {"a": 4.342, "c": 10.802}, "sites": [["Sr", "2d", "1/3", "2/3", 0.3329], ["La", "1a", 0, 0, 0], ["Se", "1b", 0, 0, 0.5], ["Se", "2d", "1/3", "2/3", 0.8361]], "relaxed_in": "r²SCAN+rVV10", "starting_structure": "a calculated one from the Open Quantum Materials Database"}, "values": {"unscreened_plasma_energy_of_free_electrons_eV": 2.79, "least_unscreened_plasma_energy_over_polarisations_eV": 1.28, "polarisation_of_plasmon_and_onset": "across c", "lowest_plasmon_eV": 1.37, "interband_onset_eV": 0.71, "width_of_clear_window_above_plasmon_eV": 0.15, "reflectance_percent": {"450 nm": 13, "550 nm": 7, "633 nm": 16, "650 nm": 17}, "permittivity_at_633_nm": {"ε1": 2.3, "ε2": 3.1}, "dip_in_reflectance": {"wavelength_nm": 520, "reflectance_percent": 6}, "interband_ε2": {"0.5 eV": 0.19, "0.75 eV": 2.9, "1 eV": 11, "1.25 eV": 2.9, "1.5 eV": 1.2, "2 eV": 2.9, "3 eV": 0.28, "5 eV": 6.8}, "colour_CIELAB": {"L*": 37, "a*": 21, "b*": -8, "C*": 23}, "sunlight_absorbed_by_an_opaque_piece_percent": 72, "daylight_through_a_10_nm_film_percent": 85, "width_of_hyperbolic_range_eV": 0.48, "absorption_of_a_small_sphere_in_water_um2_per_um3": {"400 to 700 nm": 6.4, "700 to 1350 nm": 19}, "mean_interband_ε2_from_800_to_2500_nm": 4.6}, "ground_state": {"method": "r²SCAN+rVV10", "program": "dft", "energy_above_hull_meV_per_atom": 34, "magnetic_order": "none"}, "notes_on_the_results": {"notes": ["The free electrons' plasma energy is 2.79 eV (3.3 across c and 1.3 along c). The plasmon is given for light polarised across c, where the crystal conducts best. With the transitions between bands, the lowest plasmon lies at 1.37 eV, where that polarisation's ε₁ rises through zero and ε₂, with the free electrons' part, is 1.2. By axis, the lowest plasmons are: 1.37 eV across c and 1.50 eV (a zero at 0.32 eV is too damped) along c.", "Up to 8 eV, the mean ε₂ of the transitions between bands has local peaks of 15 at 0.9 eV, 3.1 at 1.9 eV and 7.5 at 6.6 eV. For light polarised across c, the ε₂ of the transitions between bands first reaches 1 at 0.71 eV. It stays under 1 from the plasmon up to 1.52 eV, which is a clear window of 0.15 eV.", "At 633 nm, depending on the polarisation, it reflects 13% across c and 21% along c, a contrast of 8 points.", "Between 0.5 and 5 eV, a small sphere of it in water absorbs with its most prominent peak at 1.17 eV, where its cross-section for each volume is 44 μm² per μm³ and ε is −3.0 + 2.0i for the polarisation that absorbs most. The sphere's plasmon needs ε₁ near −3.5 and a small ε₂.", "From 0.37 eV to 0.85 eV the crystal is hyperbolic: ε₁ is negative for one polarisation and positive for another, and in both larger in size than ε₂. The loss matters least at 0.55 eV, where ε is −27 + 6.7i across c and 12 + 1.0i along c. Its lower end is set by the positive ε₁, and just beyond it ε is 2.8 + 3.3i along c. Its upper end is set by the positive ε₁, and just beyond it ε is 25 + 28i along c."]}, "run_times": {"this_property": ["r²SCAN+rVV10 single point with independent-particle optics (6 atoms, 400 k-points, 111 bands, k·p interpolation between the k-points): 55 s on 4 vCPUs (AMD EPYC)."]}}